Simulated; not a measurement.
{"formula": "Nb2Ni9Al", "space_group": "P4/mmm", "property": "electric field gradients and quadrupole couplings", "method": {"name": "r²SCAN", "program": "our DFT code", "known_error": "In our tests on 74 crystals, 83 quadrupole couplings of various elements lay typically 10% from the measured ones, and within 25% four times in five, though small ones can be far off."}, "notes": ["The gradients are for atoms at rest. Vzz is the tensor's principal value of largest size. A coupling is the size of eQVzz/h, for the isotope's tabulated quadrupole moment Q (Stone, IAEA, INDC(NDS)-0833, 2021). A site's number counts its element's sites in the structure's order.", "The gradient at Ni1, Ni2, Ni3 and Ni4 is less sure than the known error says. In our repeats of gradients over 0.3 × 10²¹ V/m² that passed our other checks, our DFT code's and VASP's sizes differed by over a quarter at 17 of 48 sites of Ni and 12 of 44 of Ir, against 4% of all others."], "caution": "Some of these results are doubtful; see the notes after them.", "values": {"sites": {"Nb": {"Vzz_1e21_V_per_m2": 1.02, "asymmetry": 0.0, "isotope": "93Nb", "quadrupole_coupling_size_MHz": 7.88, "highest_NQR_line_MHz": 1.31}, "Ni1": {"Vzz_1e21_V_per_m2": -2.04, "asymmetry": 0.0, "isotope": "61Ni", "quadrupole_coupling_size_MHz": 7.97, "highest_NQR_line_MHz": 3.99}, "Ni2": {"Vzz_1e21_V_per_m2": -2.8, "asymmetry": 0.04, "isotope": "61Ni", "quadrupole_coupling_size_MHz": 11.0, "highest_NQR_line_MHz": 5.49}, "Ni3": {"Vzz_1e21_V_per_m2": -3.1, "asymmetry": 0.0, "isotope": "61Ni", "quadrupole_coupling_size_MHz": 12.1, "highest_NQR_line_MHz": 6.07}, "Ni4": {"Vzz_1e21_V_per_m2": -2.78, "asymmetry": 0.3, "isotope": "61Ni", "quadrupole_coupling_size_MHz": 10.9, "highest_NQR_line_MHz": 5.52}, "Al": {"Vzz_1e21_V_per_m2": -0.02}}}, "structure": {"cell": {"a": 3.616, "c": 10.741}, "sites": [["Nb", "2g", 0, 0, 0.3257], ["Ni", "1c", 0.5, 0.5, 0], ["Ni", "2e", 0, 0.5, 0.5], ["Ni", "2h", 0.5, 0.5, 0.3324], ["Ni", "4i", 0, 0.5, 0.1621], ["Al", "1a", 0, 0, 0]], "relaxed_in": "r²SCAN", "starting_structure": "a calculated one from the Alexandria database"}, "ground_state": {"method": "r²SCAN", "program": "our DFT code", "energy_above_hull_meV_per_atom": 46, "magnetic_order": "none"}, "notes_on_the_results": {"notes": ["At Al, a coarser mesh of k-points changes the gradient by 50%.", "By Löwdin's projections, Al's p orbital along the axis of Vzz holds 0.92 electrons, and the two across it 0.88 each on average. These counts move charge from anions to cations, so they compare only between sites with like neighbours, and to about 0.03 electron. In our tests an imbalance of under 0.2 electron followed the gradient poorly.", "At Nb, Ni1, Ni2, Ni3 and Ni4, a coarser mesh of k-points may change the gradient by up to a quarter, or by 0.04 × 10²¹ V/m² where it is small.", "At Al the asymmetry comes out as 0.00, with Vzz along c, and 27Al's coupling and highest NQR line as 0.072 and 0.022 MHz. Only Vzz is given as a value, and it shows only that the gradient is near zero, since in a metal so small a one may be mostly the k-mesh's noise."]}, "run_times": {"this_property": ["Our DFT code, r²SCAN single point with electric field gradients (12 atoms, 1,296 k-points): 23 s on 16 vCPUs (AMD EPYC).", "Our DFT code, r²SCAN single point with electric field gradients (12 atoms, 588 k-points): 27 s on 4 vCPUs (AMD EPYC).", "Our DFT code, r²SCAN single point (12 atoms, 588 k-points): 32 s on 4 vCPUs (AMD EPYC).", "Together these used 10 vCPU-minutes."]}}